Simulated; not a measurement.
{"formula": "NaLaMgWO6", "space_group": "C2/m", "property": "Seebeck coefficient against doping and temperature", "of": {"carriers": "electrons"}, "method": {"name": "Boltzmann equation at a constant relaxation time, on HSE06's bands with spin–orbit coupling, as our own script fitted them to its levels and r²SCAN's", "program": "The DFT code and BoltzTraP2 26.3.1", "known_error": "In our only tests with gaps over 1 eV in r²SCAN, on three oxides and TiCoSb, whose gaps reach 2.2 eV, it fell short of all 14 measured coefficients, typically by a third."}, "notes": ["BoltzTraP2 interpolated the bands from 210 k-points that symmetry leaves distinct, and misses further points near the edges by about 1 meV.", "Each mass is that of one parabolic band with as many electrons and the same conductivity or Seebeck coefficient.", "While one sign of carrier conducts, the coefficient depends on how the relaxation time changes with energy, and not on its length. The second set of values has scattering in proportion to the density of states, which in doped crystals missed measurements by more, nearly always falling short, and sometimes had the wrong sign.", "The highest power factor is sought among the dopings of 10¹⁷ to 10²¹ per cm³ that give the coefficient the carriers' own sign, and leave the Fermi level within 0.5 eV of the gap.", "Doping only moves the Fermi level in the static crystal's bands, which is crude at 10²¹ per cm³. Phonon drag and polarons are left out, and whether the crystal can be so doped or so heated isn't calculated.", "The remaining notes are on the crystal's structure and ground state.", "In a wide-gap oxide of Ti, V, Nb, Ta, Mo or W, the gap in r²SCAN is typically 0 to 15% below the measured edge of absorption, by our tests."], "caution": "Some of these results are doubtful; see the notes after them.", "values": {"net_doping_per_cm3": [1e+18, 1e+19, 1e+20, 1e+21], "seebeck_coefficient_microvolt_per_K": {"300 K": [-595, -397, -202, -46], "600 K": [-667, -469, -272, -99], "900 K": [-719, -521, -324, -142]}, "seebeck_coefficient_with_scattering_by_density_of_states_microvolt_per_K": {"300 K": [-561, -364, -178, -10], "600 K": [-631, -432, -236, -41], "900 K": [-671, -472, -274, -78]}, "seebeck_coefficient_by_axis_microvolt_per_K": {"best conducting": {"300 K": [-598, -400, -205, -48], "600 K": [-670, -471, -274, -99], "900 K": [-718, -520, -323, -138]}, "second": {"300 K": [-594, -396, -201, -42], "600 K": [-663, -465, -268, -90], "900 K": [-712, -514, -316, -133]}, "third": {"300 K": [-535, -338, -143, -96], "600 K": [-701, -504, -324, -280], "900 K": [-866, -668, -477, -311]}}, "conductivity_over_relaxation_time_1e18_per_ohm_m_s": {"300 K": [0.016, 0.16, 1.6, 12], "600 K": [0.014, 0.14, 1.3, 10], "900 K": [0.01, 0.1, 1.0, 8.2]}, "conductivity_over_relaxation_time_by_axis_1e18_per_ohm_m_s": {"best conducting": {"300 K": [0.025, 0.25, 2.5, 20], "600 K": [0.022, 0.22, 2.1, 17], "900 K": [0.017, 0.17, 1.6, 13]}, "second": {"300 K": [0.022, 0.22, 2.2, 16], "600 K": [0.018, 0.18, 1.8, 14], "900 K": [0.014, 0.14, 1.3, 10]}, "third": {"300 K": [0.001, 0.0098, 0.079, 0.31], "600 K": [0.00064, 0.0064, 0.06, 0.61], "900 K": [0.00079, 0.0079, 0.08, 0.93]}}, "fermi_level_above_the_conduction_band_bottom_eV": {"300 K": [-0.12, -0.06, 0.01, 0.16], "600 K": [-0.29, -0.17, -0.04, 0.13], "900 K": [-0.49, -0.31, -0.13, 0.08]}, "conductivity_mass_in_electron_masses": {"300 K": [1.8, 1.8, 1.8, 2.3], "600 K": [2.1, 2.1, 2.1, 2.7], "900 K": [2.7, 2.7, 2.8, 3.4]}, "seebeck_mass_in_electron_masses": {"300 K": [2.2, 2.2, 2.1, 1.5], "600 K": [1.9, 1.9, 1.9, 1.8], "900 K": [1.9, 1.9, 1.9, 1.9]}, "highest_power_factor_over_relaxation_time_1e10_W_per_m_K2_s": {"300 K": 6.7, "600 K": 13, "900 K": 17}, "doping_at_that_power_factor_per_cm3": {"300 K": 2e+20, "600 K": 3e+20, "900 K": 6e+20}, "seebeck_coefficient_at_that_power_factor_microvolt_per_K": {"300 K": -168, "600 K": -172, "900 K": -175}, "gap_of_these_bands_eV": 4.59}, "structure": {"cell": {"a": 7.768, "b": 7.857, "c": 7.874, "beta": 90.13}, "sites": [["Na", "4g", 0, 0.248, 0], ["La", "4h", 0, 0.2469, 0.5], ["Mg", "4i", 0.252, 0, 0.7547], ["W", "4i", 0.2486, 0, 0.2331], ["O", "4i", 0.0101, 0, 0.2062], ["O", "4i", 0.1969, 0, 0.4941], ["O", "4i", 0.3027, 0, 0.009], ["O", "4i", 0.4902, 0, 0.3083], ["O", "8j", 0.2517, 0.2406, 0.2671]], "relaxed_in": "r²SCAN", "starting_structure": "a measured one from the Crystallography Open Database"}, "ground_state": {"method": "r²SCAN", "program": "dft", "energy_above_hull_meV_per_atom": 0, "magnetic_order": "none"}, "notes_on_the_results": {"notes": ["The bands are r²SCAN's, corrected by a fit to HSE06's own levels at 38 k-points. Near the edges the fit misses a point that is left out of it by about 3 meV, on average.", "The bands have a gap of 4.59 eV, against a gap of 3.52 eV in r²SCAN with spin–orbit coupling. HSE06 places f bands only roughly, so these results would be unreliable if the narrow f bands of La lay near a band edge, which this calculation doesn't tell.", "Within 0.3 eV of their bottom, the conduction bands have minima at the zone-boundary point k = (0, 0, 0.5) (one valley) and at Γ (one valley, 0.20 eV higher). Here k is in the reciprocal axes of the conventional cell. Valleys with a barrier of under 15 meV between them count as one.", "The values without an axis are for grains of all orientations side by side. In so low a symmetry the axes are the conductivity's principal ones, which are found anew at each doping and temperature. It can conduct under 5% as well along the third as it does at best, so the coefficient there is of little use."]}, "run_times": {"this_property": ["r²SCAN+SOC single point with band energies, 5 runs (20 atoms, 32 k-points): from 12 s (bands at 8 k-points) to 43 s (bands at 93 k-points) on 16 vCPUs (AMD EPYC), summing to 2.3 min.", "Gaussian-process model of a hybrid's correction to the bands, 3 runs: 2 to 3 s each on 4 vCPUs (Intel Xeon), summing to 7 s.", "HSE06+SOC single point with band energies, 3 runs (20 atoms, 18 k-points, light settings): from 82 s (bands at 9 k-points) to 2.1 min (bands at 12 k-points) on 16 vCPUs, summing to 5.3 min.", "BoltzTraP2, band interpolation and Boltzmann transport (20 atoms, 18 bands, 210 irreducible k-points): 6 s on 4 vCPUs (Intel Xeon).", "BoltzTraP2, band interpolation and search for valleys (20 atoms, 18 bands, 210 irreducible k-points): 2 s on 4 vCPUs (Intel Xeon).", "Together these used 2.1 vCPU-hours."]}}